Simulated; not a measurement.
{"formula": "TiRhIrGe", "space_group": "I-4m2", "property": "Mössbauer parameters", "of": {"nucleus": "193Ir"}, "method": {"name": "r²SCAN", "program": "dft", "known_error": "These runs use's own PAW data, which differ from the ground state's."}, "notes": ["Spin–orbit coupling is left out, which can move the gradients at and beside Ir. In our tests it moved some heavy elements' by next to nothing, and Bi's in Bi₂Se₃ by over half."], "structure": {"cell": {"a": 3.969, "c": 7.226}, "sites": [["Ti", "2a", 0, 0, 0], ["Rh", "2c", 0, 0.5, 0.25], ["Ir", "2d", 0, 0.5, 0.75], ["Ge", "2b", 0, 0, 0.5]], "relaxed_in": "r²SCAN", "starting_structure": "a calculated one from the Alexandria database"}, "values": {"sites": {"Ir": {"isomer_shift_mm_per_s": -0.02, "quadrupole_splitting_mm_per_s": -0.02, "Vzz_1e21_V_per_m2": -0.116, "asymmetry": 0, "Vzz_axis": "along c"}}}, "ground_state": {"method": "r²SCAN", "program": "dft", "energy_above_hull_meV_per_atom": 20, "magnetic_order": "none"}, "notes_on_the_results": {"notes": ["The parameters are for atoms at rest. Velocities are for the γ ray of 73 keV. The splitting has the sign of eQVzz, for the ground level's tabulated quadrupole moment Q of +751 mb (Stone, IAEA, INDC(NDS)-0833, 2021).", "By Löwdin's projections in the DFT code, Ir's d orbitals hold 8.06 electrons, and dxy + dx²−y² − (dxz + dyz)/2 − dz² is −0.06, with z along the axis of Vzz. These counts move charge from anions to cations, so they compare only between sites with like neighbours, and to about 0.03 electron. A positive imbalance makes Vzz more positive, but uneven p orbitals, which aren't counted, often outweigh it.", "The isomer shift is against Ir metal, from the density at the nucleus by a straight line that is fitted to the measured shifts of 7 sites. So few sites make the known error itself unsure, and five of them are complex ions, which we calculated in salts of our own choice."]}, "run_times": {"this_property": ["r²SCAN single point with electric field gradients (4 atoms, 18,000 k-points): 2.6 min on 4 vCPUs (Intel Xeon).", "r²SCAN single point with electric field gradients on a coarser k-mesh as a check (4 atoms, 6,912 k-points): 73 s on 4 vCPUs (Intel Xeon).", "r²SCAN single point (4 atoms, 3,888 k-points): 37 s on 4 vCPUs (AMD EPYC).", "Together these used 18 vCPU-minutes."]}}